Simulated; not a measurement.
{"formula": "ZrTi5Co4", "space_group": "P4/mmm", "property": "Bader charges", "method": {"name": "r²SCAN, with Bader's analysis of the density", "program": "our DFT code", "known_error": "In our tests on over 100 crystals, our DFT code's and VASP's mean charges of an element differed by 0.01 e in the median, and by about 0.3 e at most, in perchlorates, where our DFT code's match a calculation with all the electrons."}, "notes": ["Sites are numbered by element in the order of the structure's list, and are given only where an element's atoms differ by 0.05 e or more.", "A Bader charge is not an oxidation state: in a salt it's usually smaller, and in an alloy it also counts how the atoms share the space.", "Our own script averages the atoms' charges, and gives any maximum of the density on a bond between two like atoms of a non-metal or metalloid to those atoms.", "Electrons between the atoms, as in an electride, count as an atom's unless the density has a maximum there.", "The remaining notes are on the crystal's structure and ground state.", "r²SCAN puts the magnetic metals Cr, Fe and Co too low in energy beside many of their compounds, so one that has been made can seem unstable, most of all where that element is among its competing phases.", "r²SCAN can give a metal moments that are too large, or that the real one lacks, and can choose the wrong order."], "caution": "The crystal's structure or ground state is in some doubt; see the notes after the results.", "structure": {"cell": {"a": 3.006, "c": 16.189}, "sites": [["Zr", "1a", 0, 0, 0], ["Ti", "1d", 0.5, 0.5, 0.5], ["Ti", "2h", 0.5, 0.5, 0.1326], ["Ti", "2h", 0.5, 0.5, 0.3162], ["Co", "2g", 0, 0, 0.2249], ["Co", "2g", 0, 0, 0.4081]], "relaxed_in": "r²SCAN", "starting_structure": "a calculated one from the Alexandria database"}, "values": {"mean_charges_e": {"Zr": -0.09, "Ti": 1.12, "Co": -1.37}, "charges_of_unlike_sites_e": {"Ti1": 1.32, "Ti2": 0.81, "Ti3": 1.32, "Co1": -1.43, "Co2": -1.32}, "mean_basin_volumes_Å3": {"Zr": 21.2, "Ti": 11.2, "Co": 17.3}}, "ground_state": {"method": "r²SCAN", "program": "our DFT code", "energy_above_hull_meV_per_atom": 28, "magnetic_order": "ferromagnetic", "kind_of_order_is_decided_in_this_method": false}, "notes_on_the_results": {"notes": ["The remaining notes are on the crystal's structure and ground state.", "The magnetic order is undecided, since the lowest states are too close to rank with confidence."]}, "run_times": {"this_property": ["Our DFT code, r²SCAN single point with Bader charges (10 atoms, 576 k-points, spin-polarised): 88 s on 4 vCPUs (AMD EPYC)."]}}